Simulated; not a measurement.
{"formula": "KNaF2", "space_group": "R-3m", "property": "band gap", "method": {"name": "HSE06, without phonons or spin–orbit coupling, but for the values that name the coupling", "program": "dft"}, "values": {"band_gap_eV": 8.32, "gap_type": "direct", "valence_top_at": "Γ", "conduction_bottom_at": "Γ", "least_direct_gap_eV": 8.32, "band_gap_with_spin_orbit_eV": 8.31}, "structure": {"cell": {"a": 3.478, "c": 17.458}, "sites": [["K", "3a", 0, 0, 0], ["Na", "3b", 0, 0, 0.5], ["F", "6c", 0, 0, 0.2389]], "relaxed_in": "r²SCAN", "starting_structure": "a calculated one from the Alexandria database"}, "ground_state": {"method": "r²SCAN", "program": "dft", "energy_above_hull_meV_per_atom": 38, "band_gap_eV": 6.98, "magnetic_order": "none"}, "notes_on_the_results": {"notes": ["The gap with spin–orbit coupling is HSE06's, less the 0.01 eV that the coupling takes from the gap in r²SCAN on this structure."], "on_the_method": {"known_error": "In our tests on 19 halides to which it gave over 6 eV, HSE06 was 2 eV narrower than the measured gap on average."}}, "run_times": {"this_property": ["HSE06 single point with band energies (4 atoms, 108 k-points, bands at 2 k-points): 7 s on 16 vCPUs (Intel Xeon).", "r²SCAN+SOC single point with band energies (4 atoms, 196 k-points, with a search for the band edges over many further k-points): 13 s on 4 vCPUs (Intel Xeon).", "Together these used 2.7 vCPU-minutes.", "Of these, the runs added for a study of the band edges with spin–orbit coupling (methods run: r²SCAN+SOC) used 52 vCPU-seconds.", "A calculation may also rest on runs that weren't added for it."]}}